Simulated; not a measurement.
{"material": "amorphous Ca₅₉Zr₂₀Ti₁₆P₅", "nominal_atomic_percent": {"Ca": 59.0, "P": 5.0, "Ti": 16.0, "Zr": 20.0}, "how_its_cells_were_made": "The learned potential PET-MAD-S 1.6 cooled 6 melts of about 100 atoms (starting temperature 1900 to 2400 K) at 21 to 26 K/ps, with its pressure corrected to DFT's, to 45% of their starting temperature, and then to 300 K in a few ps. VASP, in r²SCAN at one k-point, without spin, then relaxed each glass's atoms and volume at 0 K. So fast a quench leaves more disorder than a real glass has, and the composition may really crystallise or unmix.", "caution": "Some of these results are doubtful; see the notes after them.", "cell": "Number 5 of 6. One cell's values scatter about the glass's.", "atoms_in_the_cell": {"Ca": 58, "P": 4, "Ti": 16, "Zr": 20}, "structure": {"method": "A learned potential's quench, relaxed in r²SCAN by VASP.", "cubic_cell_side_angstrom": 14.782, "positions_angstrom": {"Ca": [[2.9, 3.54, 7.26], [9.04, 3.2, 3.37], [6.41, 5.61, 12.03], [11.07, 3.59, 6.31], [12.76, 2.33, 12.12], [0.61, 11.34, 8.9], [2.04, 0.07, 9.0], [9.32, 6.69, 5.06], [4.01, 6.33, 9.58], [3.21, 0.95, 1.69], [2.94, 12.31, 2.58], [2.8, 8.34, 2.23], [8.96, 6.36, 9.19], [2.63, 7.25, 13.02], [12.11, 8.61, 10.78], [14.06, 5.95, 12.55], [11.01, 1.43, 0.31], [11.66, 4.94, 0.89], [6.75, 2.04, 1.07], [5.3, 2.52, 9.91], [5.49, 0.05, 7.17], [0.47, 2.55, 14.68], [11.75, 8.12, 7.32], [6.01, 6.74, 3.33], [12.61, 4.74, 9.32], [0.42, 9.29, 5.7], [8.34, 2.11, 12.6], [10.8, 14.76, 3.94], [8.94, 13.63, 6.68], [4.2, 4.95, 0.62], [13.38, 2.74, 3.47], [12.38, 8.72, 14.35], [9.47, 1.64, 9.24], [0.22, 6.41, 1.13], [11.16, 11.93, 1.14], [4.31, 2.26, 13.18], [0.66, 7.45, 9.23], [5.61, 8.81, 14.33], [9.17, 8.77, 1.7], [1.46, 3.5, 10.79], [13.97, 14.11, 2.09], [14.51, 5.33, 6.12], [12.63, 7.18, 3.63], [10.42, 5.29, 12.34], [7.21, 3.72, 6.92], [13.18, 0.78, 8.31], [13.97, 12.94, 5.49], [14.5, 10.35, 2.25], [5.09, 2.76, 4.21], [8.03, 5.45, 0.45], [2.95, 12.26, 6.13], [11.67, 11.8, 8.28], [6.39, 7.52, 7.09], [1.93, 4.44, 3.36], [11.06, 10.59, 4.65], [3.03, 6.84, 5.75], [8.75, 8.56, 12.73], [1.8, 0.83, 5.02]], "P": [[4.68, 14.49, 4.1], [0.71, 7.09, 3.87], [5.05, 11.81, 0.28], [0.54, 8.99, 14.62]], "Ti": [[14.34, 14.29, 11.68], [7.76, 11.55, 11.58], [4.28, 14.31, 11.48], [5.93, 13.46, 1.99], [9.38, 12.97, 10.18], [9.01, 13.7, 12.94], [8.5, 10.28, 6.98], [3.14, 9.87, 11.04], [12.52, 13.62, 13.57], [1.92, 0.47, 12.25], [7.24, 11.97, 8.84], [14.31, 11.42, 13.9], [5.85, 10.57, 2.43], [7.23, 0.13, 3.84], [5.68, 10.52, 7.3], [3.55, 13.68, 13.97]], "Zr": [[4.47, 12.04, 9.45], [5.07, 11.67, 12.4], [6.89, 14.25, 10.67], [9.08, 9.97, 9.7], [4.58, 9.65, 4.89], [5.94, 9.44, 10.08], [6.12, 12.22, 4.96], [0.87, 13.74, 14.31], [11.41, 14.3, 11.21], [8.26, 12.26, 3.21], [3.42, 9.43, 8.22], [0.53, 9.61, 12.0], [7.76, 11.58, 0.03], [2.54, 10.75, 14.27], [1.91, 12.38, 11.82], [6.37, 14.14, 13.79], [10.55, 11.49, 12.51], [13.18, 11.83, 11.37], [7.53, 9.56, 4.47], [8.59, 14.2, 1.21]]}}, "density": {"method": "The volume that VASP's r²SCAN gave after the learned potential's quench.", "known_error": "Against 31 measured amorphous metals it was 3% high on average, and its root-mean-square error in a change was 9%.", "g_per_cm3": 2.59}, "resistivity": {"method": "Calculated by the Kubo–Greenwood formula, in r²SCAN without spin, by our plane-wave PAW DFT code, at 500 eV on a shifted 3×3×3 mesh. The formula's delta function is broadened to a half-width of 0.1 eV at 1/e of its height. The conductivity is averaged over the axes. The structure is VASP's relaxed one, with no thermal motion, so the temperature enters only by the Fermi function. Spin–orbit coupling, localisation beyond the cell, and a real sample's impurities, voids and surfaces are left out.", "known_error": "It narrowly missed our bar on 93 measured amorphous metals with under 40% of Mn, Fe and Co. It was about 10% low on average, and the root-mean-square error of the logarithm was 26% (32% among films), against 53% for one constant. By a split made afterwards, the 71 that are based on transition metals give 21% against 28%, with 83% of clearly different pairs in the right order, where our bar is 85%. All ten that measure over 300 µΩ cm came out at 0.4 to 0.7 of that. Only one of the 93 held nitrogen, and none was a boride or phosphide of an early transition metal.", "at_300_k_microohm_cm": 165.0, "at_other_broadenings_microohm_cm": {"0.05 eV": 164.0, "0.2 eV": 170.0, "0.4 eV": 187.0}, "notes_on_the_results": {"cautions": ["Among the checked alloys that were calculated at 100 to 200 µΩ cm, one constant did as well as this method (22%), so a small difference from another such alloy may not be real."]}}, "density_of_states": {"method": "Our sums over the same levels, in r²SCAN without spin, by our plane-wave PAW DFT code, each broadened by exp(−x²/s²) with s = 0.15 eV, and counting both spins.", "known_error": "It wasn't checked against measurements. A measured Sommerfeld coefficient is larger than the bare one, by the electrons' coupling to vibrations and spins.", "at_the_fermi_level_per_ev_and_atom": 1.1}, "notes_on_the_results": {"caution": ["Some or all of this alloy's cells have partly unmixed, into domains about as wide as a cell. So the values can depend on the cell's size, and needn't be a uniform glass's."]}, "run_times": ["r²SCAN ground state and Kubo–Greenwood sums in our DFT code (98 atoms): 567 s on 16 vCPUs (AMD EPYC)."]}